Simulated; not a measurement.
{"material": "amorphous Al₅₆Si₂₆Zn₁₈ oxide", "family": "silicate glasses and oxynitrides", "design": {"base": "Al", "second": "Si", "second_percent": 26, "third": "Zn", "third_percent": 18, "fourth": null, "fourth_percent": 0, "nitrogen": 0}, "nominal_atomic_percent": {"Al": 22.05, "O": 60.63, "Si": 10.24, "Zn": 7.09}, "method": "One cell of this glass, which learned potentials quenched from the melt and DFT then relaxed. One cell's values scatter about the glass's. Springs kept the hot anions from pairing. So fast a quench leaves more disorder than a real glass has, and the composition may really crystallise or unmix. VASP then calculated the cells in r²SCAN+rVV10 at one k-point, without spin. A cell counts as relaxed if no force is over 0.15 eV/Å. A learned potential proposes how the ions follow a strain or a field, and directions in which it slides are pinned. That can leave one cell's modulus a fifth too high. The moduli are Voigt's averages, an upper bound. Neighbours are counted within 1.32 times the cation's usual distance to its three nearest anions, and their means are over the cations. The mean bond length averages each kind of bond's median. The formation energy is from the elements' crystals and molecules, whose runs had their own cutoff and k-meshes, with no correction. The electrons' responses are plain r²SCAN's. The spectrum is of independent electrons on a finer mesh, with the empty bands raised by HSE06's shift. Tauc's line is fitted where α is 30,000 to 200,000 per cm, and no gap is given where it ends well below the cells' lowest transitions. The index is at 633 nm, from ε∞ in a finite field, with that spectrum's dispersion.", "check_against_measurements": {"summary": "Against measurements on dense films and bulk glasses of oxides and oxynitrides, this method's mean error, and its root-mean-square error in a change, were: density 1% low and 5% (45 cases); Young's modulus 18% low and 21% (29 cases); index 1% high and 3% (34 cases); dielectric constant κ 3% low and 37% (76 cases); Tauc gap 13% low and 23% (31 cases, and 1 with no value). Over amorphous materials of all sorts, they were 1% high and 2% for 50 bond lengths, and 1% high and 13% for 53 coordination numbers. No formation energy or thermal conductivity was compared.", "properties": {"density": {"bar": "met", "least_change_taken_as_resolved": "12%"}, "Young's modulus": {"bar": "missed, with an error in a change of 21% (23% among films), against a bar of 11% and 64% for predicting no change", "least_change_taken_as_resolved": "26%"}, "refractive index": {"bar": "missed, with an error in a change of 4.1% among films, against a bar of 3.5% and 19% for predicting no change", "least_change_taken_as_resolved": "7%"}, "dielectric constant κ": {"bar": "missed, with an error in a change of 37% (45% among films), against a bar of 15% and 90% for predicting no change", "least_change_taken_as_resolved": "57%"}, "Tauc gap": {"bar": "missed, with an error in a change of 23%, against a bar of 9% and 39% for predicting no change", "least_change_taken_as_resolved": "26%"}, "mean bond length": {"bar": "missed, with an error in a change of 2.7% among films, against a bar of 2% and 22% for predicting no change", "least_change_taken_as_resolved": "4%"}, "mean coordination number": {"bar": "missed, with an error in a change of 13% (15% among films), against a bar of 10% and 69% for predicting no change", "least_change_taken_as_resolved": "17%"}}}, "atoms_in_the_cell": {"Al": 22, "O": 60, "Si": 10, "Zn": 7}, "density_g_per_cm3": 3.302, "youngs_modulus_gpa": 121.484, "mean_coordination": 4.308, "mean_bond_length_angstrom": 1.805, "formation_energy_ev_per_atom": -2.886, "bulk_modulus_gpa": 92.184, "shear_modulus_gpa": 47.441, "failures": [], "structure_from_the_learned_potential": {"cubic_cell_side_angstrom": 10.5, "positions_angstrom": {"Al": [[0.917, 5.479, 6.288], [4.105, 0.415, 9.325], [0.215, 2.3, 3.48], [3.595, 3.308, 0.114], [1.842, 5.985, 1.336], [6.694, 10.15, 8.853], [8.841, 3.81, 5.334], [6.62, 3.927, 1.28], [2.624, 0.455, 6.861], [5.849, 1.297, 1.268], [4.92, 5.816, 9.553], [7.874, 5.664, 10.177], [2.894, 2.694, 4.909], [8.917, 8.108, 2.812], [0.333, 10.041, 8.203], [0.599, 1.651, 0.187], [9.976, 3.754, 1.095], [7.498, 1.468, 3.506], [2.19, 7.86, 6.658], [5.817, 9.347, 2.943], [6.933, 4.753, 7.542], [2.624, 6.887, 4.186]], "O": [[5.67, 7.229, 5.756], [6.052, 8.687, 8.102], [3.673, 2.16, 9.126], [0.084, 4.113, 2.787], [2.402, 5.969, 5.627], [6.281, 1.932, 4.762], [10.066, 5.201, 5.075], [3.08, 0.901, 5.233], [2.393, 8.434, 4.93], [3.938, 3.91, 4.073], [5.731, 9.534, 4.753], [8.047, 8.15, 5.933], [5.803, 3.465, 7.886], [4.169, 0.224, 7.583], [1.769, 9.476, 7.341], [8.385, 5.131, 8.542], [3.48, 3.109, 6.631], [4.404, 7.254, 10.246], [5.802, 6.096, 8.017], [1.287, 6.293, 3.099], [5.205, 2.934, 0.647], [0.549, 5.244, 0.425], [5.85, 4.719, 2.702], [8.93, 2.673, 4.032], [6.833, 0.704, 7.484], [2.226, 7.687, 0.995], [7.128, 2.409, 2.016], [1.134, 3.073, 5.315], [4.579, 8.784, 1.904], [9.955, 8.791, 4.056], [8.278, 0.264, 4.673], [3.745, 4.511, 9.173], [2.107, 2.264, 3.246], [4.321, 1.081, 2.225], [6.79, 0.126, 2.352], [0.591, 7.027, 7.016], [1.184, 1.423, 7.489], [9.169, 6.394, 2.857], [1.931, 10.396, 2.193], [3.685, 7.545, 7.483], [6.224, 5.191, 10.496], [0.841, 4.225, 7.53], [9.436, 2.738, 6.678], [8.373, 4.458, 0.872], [10.304, 1.969, 1.731], [3.244, 9.695, 10.243], [3.93, 6.444, 3.19], [3.253, 4.722, 1.435], [0.336, 0.687, 4.428], [9.62, 8.78, 1.237], [7.164, 8.114, 3.412], [9.806, 10.075, 6.632], [8.076, 7.337, 10.329], [5.665, 0.426, 10.122], [10.313, 2.986, 9.948], [2.335, 2.092, 0.699], [8.11, 9.978, 9.823], [7.34, 4.529, 5.833], [9.999, 8.552, 8.938], [0.614, 0.141, 9.866]], "Si": [[6.743, 8.241, 5.056], [9.728, 10.112, 4.938], [4.249, 4.928, 2.821], [4.221, 3.288, 8.032], [10.348, 5.555, 3.455], [3.718, 8.392, 0.61], [0.576, 2.758, 6.82], [8.929, 8.675, 10.216], [5.267, 7.531, 7.327], [2.76, 1.292, 2.108]], "Zn": [[1.059, 9.323, 0.82], [5.486, 0.614, 6.024], [9.379, 7.882, 7.157], [2.014, 10.102, 4.121], [5.912, 3.768, 4.606], [8.299, 1.122, 6.523], [10.313, 4.707, 9.101]]}}, "structure_relaxed_by_dft": {"cubic_cell_side_angstrom": 10.485, "positions_angstrom": {"Al": [[0.923, 5.469, 6.274], [4.097, 0.418, 9.315], [0.218, 2.299, 3.481], [3.586, 3.304, 0.117], [1.843, 5.978, 1.333], [6.687, 10.143, 8.829], [8.827, 3.81, 5.323], [6.614, 3.916, 1.274], [2.621, 0.447, 6.849], [5.853, 1.294, 1.262], [4.907, 5.81, 9.541], [7.856, 5.656, 10.167], [2.89, 2.695, 4.897], [8.897, 8.093, 2.807], [0.331, 10.009, 8.191], [0.594, 1.643, 0.181], [9.965, 3.742, 1.09], [7.495, 1.466, 3.498], [2.191, 7.84, 6.658], [5.804, 9.337, 2.942], [6.924, 4.749, 7.53], [2.63, 6.88, 4.181]], "O": [[5.651, 7.207, 5.745], [6.052, 8.674, 8.089], [3.665, 2.158, 9.112], [0.095, 4.106, 2.78], [2.413, 5.96, 5.621], [6.278, 1.936, 4.75], [10.054, 5.195, 5.066], [3.088, 0.906, 5.227], [2.405, 8.422, 4.933], [3.935, 3.908, 4.068], [5.713, 9.515, 4.75], [8.031, 8.125, 5.927], [5.791, 3.465, 7.87], [4.164, 0.222, 7.577], [1.768, 9.455, 7.329], [8.373, 5.131, 8.532], [3.459, 3.113, 6.618], [4.392, 7.235, 10.25], [5.798, 6.087, 8.012], [1.29, 6.29, 3.096], [5.195, 2.929, 0.649], [0.545, 5.241, 0.424], [5.854, 4.714, 2.697], [8.921, 2.668, 4.027], [6.814, 0.715, 7.464], [2.214, 7.682, 1.0], [7.135, 2.402, 2.004], [1.126, 3.066, 5.296], [4.562, 8.775, 1.915], [9.945, 8.762, 4.051], [8.263, 0.255, 4.659], [3.731, 4.51, 9.16], [2.108, 2.264, 3.241], [4.322, 1.079, 2.217], [6.786, 0.122, 2.349], [0.593, 7.011, 7.009], [1.184, 1.415, 7.473], [9.148, 6.38, 2.842], [1.928, 10.379, 2.192], [3.678, 7.522, 7.494], [6.209, 5.178, 10.479], [0.846, 4.221, 7.518], [9.419, 2.742, 6.668], [8.361, 4.447, 0.867], [10.291, 1.964, 1.727], [3.242, 9.687, 10.231], [3.93, 6.443, 3.176], [3.249, 4.715, 1.429], [0.335, 0.684, 4.418], [9.596, 8.769, 1.239], [7.147, 8.098, 3.404], [9.79, 10.054, 6.626], [8.043, 7.329, 10.321], [5.663, 0.428, 10.106], [10.301, 2.982, 9.925], [2.327, 2.087, 0.693], [8.106, 9.973, 9.794], [7.33, 4.535, 5.822], [9.988, 8.518, 8.933], [0.607, 0.134, 9.845]], "Si": [[6.726, 8.22, 5.048], [9.713, 10.088, 4.932], [4.249, 4.925, 2.812], [4.206, 3.289, 8.016], [10.334, 5.549, 3.445], [3.705, 8.385, 0.618], [0.577, 2.752, 6.809], [8.908, 8.662, 10.199], [5.259, 7.518, 7.321], [2.759, 1.29, 2.102]], "Zn": [[1.039, 9.303, 0.828], [5.463, 0.625, 6.003], [9.359, 7.852, 7.152], [2.016, 10.081, 4.118], [5.908, 3.774, 4.603], [8.283, 1.133, 6.51], [10.31, 4.715, 9.091]]}}, "run_times": ["melt and quench on the learned potential PET-MAD-S 1.6 (with VASP's single points, to correct its pressure), 6 runs (99 to 102 atoms): 4,680 to 6,276 s each on 4 vCPUs (AMD EPYC, Intel Xeon).", "r²SCAN+rVV10 relaxation in VASP, 6 runs (99 to 102 atoms): 518 to 688 s each on 16 vCPUs (AMD EPYC, Intel Xeon).", "r²SCAN response to a field in VASP, 4 runs (99 to 102 atoms): 630 to 1,247 s each on 16 vCPUs (AMD EPYC, Intel Xeon).", "r²SCAN+rVV10 force constants in VASP, 4 runs (99 to 102 atoms): 782 to 1,188 s each on 16 vCPUs (AMD EPYC, Intel Xeon).", "r²SCAN+rVV10 elastic constants in VASP, 6 runs (99 to 102 atoms): 1,456 to 2,334 s each on 16 vCPUs (AMD EPYC, Intel Xeon).", "HSE06 levels in VASP, 4 runs (99 to 102 atoms): 113 to 222 s each on 16 vCPUs (AMD EPYC, Intel Xeon).", "r²SCAN optical spectrum in VASP, 4 runs (99 to 102 atoms): 284 to 606 s each on 16 vCPUs (AMD EPYC, Intel Xeon)."]}